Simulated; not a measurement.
{"formula": "Ce3O4Br", "space_group": "Cmcm", "property": "electric field gradients and quadrupole couplings", "method": {"name": "r²SCAN+U (U = 1 eV on Ce)", "program": "dft", "known_error": "In our tests on 74 crystals, none a known magnet or with a U, 83 quadrupole couplings lay typically 10% from the measured ones, but small ones can be far off, and in four salts with nearly degenerate d orbitals Fe's Mössbauer splittings were mostly 1.6 to 3 times too large."}, "notes": ["The gradients are for atoms at rest. Vzz is the tensor's principal value of largest size. A coupling is the size of eQVzz/h, for the isotope's tabulated quadrupole moment Q (Stone, IAEA, INDC(NDS)-0833, 2021). A site's number counts its element's sites in the structure's order.", "Spin–orbit coupling is left out, which can move the gradients at and beside Ce. In our tests it moved some heavy elements' by next to nothing, and Bi's in Bi₂Se₃ by over half.", "The gradients are those of the magnetic state, whose order, uneven filling of the orbitals or slight distortion can give a site a gradient or an asymmetry that the structure's symmetry forbids. Where it makes a site's atoms differ, the largest is given. An NQR line leaves out the hyperfine field of that order, which would split it.", "The remaining notes are on the crystal's structure and ground state.", "In our tests on UO₂, CeO₂ and CeF₃, the gap in r²SCAN+U was about 1 to 3 eV too narrow (against the measured gaps in Chen and Kaltsoyannis, J. Phys. Chem. C 126, 11426, 2022; Lukens et al., Chemical Science, 2023; and Itoh et al., Journal of Luminescence, 2009).", "r²SCAN+U can choose the wrong magnetic order, or give one to a crystal that really has none."], "caution": "Some of these results are doubtful; see the notes after them.", "values": {"sites": {"Ce1": {"Vzz_1e21_V_per_m2": null}, "Ce2": {"Vzz_1e21_V_per_m2": null}, "O1": {"Vzz_1e21_V_per_m2": 1.32, "asymmetry": 0.89, "isotope": "17O", "quadrupole_coupling_size_MHz": 0.816, "highest_NQR_line_MHz": 0.22}, "O2": {"Vzz_1e21_V_per_m2": -0.57, "asymmetry": 0.82, "isotope": "17O", "quadrupole_coupling_size_MHz": 0.354, "highest_NQR_line_MHz": 0.096}, "O3": {"Vzz_1e21_V_per_m2": 0.72, "asymmetry": 0.12, "isotope": "17O", "quadrupole_coupling_size_MHz": 0.443, "highest_NQR_line_MHz": 0.133}, "Br": {"Vzz_1e21_V_per_m2": 5.19, "asymmetry": 0.9, "Vzz_axis": "along a", "isotope": "79Br", "quadrupole_coupling_size_MHz": 38.8, "highest_NQR_line_MHz": 21.8}}}, "structure": {"cell": {"a": 4.249, "b": 12.393, "c": 12.26}, "sites": [["Ce", "4c", 0, 0.3795, 0.25], ["Ce", "8f", 0, 0.3205, 0.6017], ["O", "4c", 0, 0.5641, 0.25], ["O", "4c", 0, 0.8017, 0.25], ["O", "8f", 0, 0.2664, 0.0903], ["Br", "4a", 0, 0, 0]], "relaxed_in": "r²SCAN+U (U = 1 eV on Ce)", "starting_structure": "a guess, made by putting other elements into another crystal's structure, and relaxing or resizing it with learned potentials"}, "ground_state": {"method": "r²SCAN+U", "program": "dft", "energy_above_hull_meV_per_atom": 0, "magnetic_order": "ferromagnetic", "kind_of_order_is_decided_in_this_method": false}, "notes_on_the_results": {"notes": ["In 10²¹ V/m², Vzz comes out as +17.6 (asymmetry 0.76) at Ce1 and −18.5 (asymmetry 0.74) at Ce2. That isn't given as a value, since the f shell may be partly filled, and this calculation can't be relied on for which of its orbitals are filled.", "By Löwdin's projections, Br's p orbital along the axis of Vzz holds 1.80 electrons, and the two across it 1.83 each on average. These counts move charge from anions to cations, so they compare only between sites with like neighbours, and to about 0.03 electron. In our tests an imbalance of under 0.2 electron followed the gradient poorly.", "Where the asymmetry is near 1, Vzz's sign and axis say little.", "The remaining notes are on the crystal's structure and ground state.", "The magnetic order is undecided, since the lowest states are too close to rank with confidence.", "The gap depends on the order: in r²SCAN+U and on the same k-points, another state, with opposed spins and no net moment, has a gap that is 0.10 eV wider.", "The electrons with a U may settle in several states, and this is the lowest that a search found in this cell."]}, "run_times": {"this_property": ["r²SCAN+U single point with electric field gradients (16 atoms, 162 k-points, spin-polarised): 41 s on 16 vCPUs (AMD EPYC).", "r²SCAN+U single point (16 atoms, 162 k-points, spin-polarised): 35 s on 16 vCPUs (AMD EPYC).", "Together these used 20 vCPU-minutes."]}}